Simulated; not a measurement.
{"formula": "AgGaO2", "space_group": "R3m", "property": "Pockels effect", "method": {"name": "r²SCAN perturbation theory for χ⁽²⁾, the Raman tensors, the Born charges and the vibrations at Γ, in a clamped cell at 0 K and at low optical frequency", "program": "The DFT code, with our own scripts for combining those by Veithen, Gonze and Ghosez's formula", "known_error": "In our tests of χ⁽²⁾, from which the electrons' part follows, on CdTe, ZnGeP₂, GaAs and ZnO, whose gaps in r²SCAN are under 1.5 eV, the largest entries were 1.2, 1.2, 1.35 and 3.2 times those measured with infrared light (ZnO's by Zu et al., arXiv:2304.14532), and a smaller entry was far rougher."}, "notes": ["The electrons' response keeps r²SCAN's own gap, which is about 0.9 eV on its k-mesh, though a mesh can miss the band edges. The electrons' part of r doesn't rest on the vibrations, and is given for its own best directions.", "The remaining notes are on the crystal's structure and ground state.", "r²SCAN puts Cu's and Ag's filled d levels too high, so such a compound's gap is typically 0.8 to 1.5 eV too narrow, and can close."], "caution": "The crystal's structure or ground state is in some doubt; see the notes after the results.", "values": {"largest_r_pm_per_V": null, "largest_n3r_pm_per_V": null, "largest_n3r_over_the_permittivity_along_the_field_pm_per_V": null, "largest_electrons_part_pm_per_V": 3.58, "refractive_indices_for_light_polarised": {"across c": 2.337, "along c": 2.413}}, "structure": {"cell": {"a": 2.959, "c": 18.361}, "sites": [["Ag", "3a", 0, 0, 0], ["Ga", "3a", 0, 0, 0.162], ["O", "3a", 0, 0, 0.4366], ["O", "3a", 0, 0, 0.8821]], "relaxed_in": "r²SCAN", "starting_structure": "a calculated one from the Alexandria database"}, "ground_state": {"method": "r²SCAN", "program": "dft", "energy_above_hull_meV_per_atom": 81, "magnetic_order": "none"}, "notes_on_the_results": {"notes": ["No r is given. A vibration at Γ is imaginary, at 54i cm⁻¹, so in r²SCAN the crystal would distort, unless zero-point motion or heat holds it. The ions' response is given only at a minimum. That vibration's kinetic energy is 49% Ag, 34% Ga and 17% O. Moving the atoms along the vibration at 54i cm⁻¹ would lower the space group to Cm, or further, depending on how its components are combined.", "The remaining notes are on the crystal's structure and ground state.", "The crystal lies 81 meV per atom above another structure of this formula, one from the Materials Project in space group P6_3/mmc."]}, "run_times": {"this_property": ["r²SCAN DFPT Raman tensors and χ⁽²⁾ with their ground state (4 atoms, 8×8×8 k-mesh, 12×12×12 k-mesh for the density and further k-points of its own for the field's response): 1.7 min on 16 vCPUs (Intel Xeon).", "r²SCAN DFPT Γ-point phonons, permittivity and Born charges with their ground state (4 atoms, 432 k-points, further k-points of its own for the field's response): 43 s on 4 vCPUs (Intel Xeon).", "Together these used 30 vCPU-minutes."]}}